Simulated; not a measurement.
{"formula": "HfZr5Co6", "space_group": "Immm", "property": "electric field gradients and quadrupole couplings", "method": {"name": "r²SCAN", "program": "dft", "known_error": "In our tests on 74 crystals, none a known magnet or with a U, 83 quadrupole couplings lay typically 10% from the measured ones, but small ones can be far off, and in four salts with nearly degenerate d orbitals Fe's Mössbauer splittings were mostly 1.6 to 3 times too large."}, "notes": ["The gradients are for atoms at rest. Vzz is the tensor's principal value of largest size. A coupling is the size of eQVzz/h, for the isotope's tabulated quadrupole moment Q (Stone, IAEA, INDC(NDS)-0833, 2021). A site's number counts its element's sites in the structure's order.", "Spin–orbit coupling is left out, which can move the gradients at and beside Hf. In our tests it moved some heavy elements' by next to nothing, and Bi's in Bi₂Se₃ by over half.", "The gradients are those of the magnetic state, whose order, uneven filling of the orbitals or slight distortion can give a site a gradient or an asymmetry that the structure's symmetry forbids. Where it makes a site's atoms differ, the largest is given. An NQR line leaves out the hyperfine field of that order, which would split it.", "The remaining notes are on the crystal's structure and ground state.", "r²SCAN puts the magnetic metals Cr, Fe and Co too low in energy beside many of their compounds, so one that has been made can seem unstable, most of all where that element is among its competing phases.", "r²SCAN can give a metal moments that are too large, or that the real one lacks, and can choose the wrong order."], "caution": "Some of these results are doubtful; see the notes after them.", "values": {"sites": {"Hf": {"Vzz_1e21_V_per_m2": null}, "Zr1": {"Vzz_1e21_V_per_m2": -0.26, "asymmetry": 0.27, "isotope": "91Zr", "quadrupole_coupling_size_MHz": 1.09, "highest_NQR_line_MHz": 0.322}, "Zr2": {"Vzz_1e21_V_per_m2": -0.05, "asymmetry": 0.18, "isotope": "91Zr", "quadrupole_coupling_size_MHz": 0.231, "highest_NQR_line_MHz": 0.069}, "Zr3": {"Vzz_1e21_V_per_m2": 0.19, "asymmetry": 0.31, "isotope": "91Zr", "quadrupole_coupling_size_MHz": 0.827, "highest_NQR_line_MHz": 0.244}, "Co1": {"Vzz_1e21_V_per_m2": -0.17, "asymmetry": 0.57, "Vzz_axis": "along a", "isotope": "59Co", "quadrupole_coupling_size_MHz": 1.71, "highest_NQR_line_MHz": 0.355}, "Co2": {"Vzz_1e21_V_per_m2": -0.17, "asymmetry": 0.23, "Vzz_axis": "along its bonds to Hf and Zr", "isotope": "59Co", "quadrupole_coupling_size_MHz": 1.78, "highest_NQR_line_MHz": 0.378}}}, "structure": {"cell": {"a": 4.529, "b": 6.403, "c": 13.591}, "sites": [["Hf", "2a", 0, 0, 0], ["Zr", "2d", 0.5, 0, 0.5], ["Zr", "4i", 0, 0, 0.3331], ["Zr", "4j", 0.5, 0, 0.166], ["Co", "4h", 0, 0.2524, 0.5], ["Co", "8l", 0, 0.2487, 0.1657]], "relaxed_in": "r²SCAN", "starting_structure": "a calculated one from the Alexandria database"}, "ground_state": {"method": "r²SCAN", "program": "dft", "energy_above_hull_meV_per_atom": 1, "magnetic_order": "ferromagnetic"}, "notes_on_the_results": {"notes": ["In 10²¹ V/m², Vzz comes out as −0.3 (asymmetry 0.67) at Hf. That isn't given as a value, since it changes much with the k-points.", "At Co1, a coarser mesh of k-points changes the gradient by 9%.", "At Co2, a coarser mesh of k-points changes the gradient by 7%.", "By Löwdin's projections, Co1's d orbitals hold 7.76 electrons, and dxy + dx²−y² − (dxz + dyz)/2 − dz² is 0.00, with z along the axis of Vzz; Co2's d orbitals hold 7.76 electrons, and dxy + dx²−y² − (dxz + dyz)/2 − dz² is 0.00, with z along the axis of Vzz. These counts move charge from anions to cations, so they compare only between sites with like neighbours, and to about 0.03 electron. A positive imbalance makes Vzz more positive, but uneven p orbitals, which aren't counted, often outweigh it.", "At Zr1, Zr2 and Zr3, a coarser mesh of k-points may change the gradient by up to a quarter, or by 0.04 × 10²¹ V/m² where it is small."]}, "run_times": {"this_property": ["r²SCAN single point with electric field gradients, 2 runs (12 atoms, spin-polarised): 35 s (480 k-points) and 70 s (960 k-points) on 16 vCPUs (AMD EPYC).", "r²SCAN single point (12 atoms, 480 k-points, spin-polarised): 1.7 min on 16 vCPUs (Intel Xeon).", "Together these used 55 vCPU-minutes."]}}